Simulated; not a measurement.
{"material": "amorphous Si₆₂B₃₁La₇ oxynitride with 38% N", "family": "silicate glasses and oxynitrides", "design": {"base": "Si", "second": "La", "second_percent": 7, "third": "B", "third_percent": 31, "fourth": null, "fourth_percent": 0, "nitrogen": 38}, "nominal_atomic_percent": {"B": 12.3, "La": 2.78, "N": 22.93, "O": 37.41, "Si": 24.59}, "method": "One cell of this glass, which learned potentials quenched from the melt and DFT then relaxed. One cell's values scatter about the glass's. Springs kept the hot anions from pairing. So fast a quench leaves more disorder than a real glass has, and the composition may really crystallise or unmix. VASP then calculated the cells in r²SCAN+rVV10 at one k-point, without spin. A cell counts as relaxed if no force is over 0.15 eV/Å. A learned potential proposes how the ions follow a strain or a field, and directions in which it slides are pinned. That can leave one cell's modulus a fifth too high. The moduli are Voigt's averages, an upper bound. Neighbours are counted within 1.32 times the cation's usual distance to its three nearest anions, and their means are over the cations. The mean bond length averages each kind of bond's median. The formation energy is from the elements' crystals and molecules, whose runs had their own cutoff and k-meshes, with no correction. The electrons' responses are plain r²SCAN's. The spectrum is of independent electrons on a finer mesh, with the empty bands raised by HSE06's shift. Tauc's line is fitted where α is 30,000 to 200,000 per cm, and no gap is given where it ends well below the cells' lowest transitions. The index is at 633 nm, from ε∞ in a finite field, with that spectrum's dispersion.", "check_against_measurements": {"summary": "Against measurements on dense films and bulk glasses of oxides and oxynitrides, this method's mean error, and its root-mean-square error in a change, were: density 1% low and 5% (45 cases); Young's modulus 18% low and 21% (29 cases); index 1% high and 3% (34 cases); dielectric constant κ 3% low and 37% (76 cases); Tauc gap 13% low and 23% (31 cases, and 1 with no value). Over amorphous materials of all sorts, they were 1% high and 2% for 50 bond lengths, and 1% high and 13% for 53 coordination numbers. No formation energy or thermal conductivity was compared.", "properties": {"density": {"bar": "met", "least_change_taken_as_resolved": "12%"}, "Young's modulus": {"bar": "missed, with an error in a change of 21% (23% among films), against a bar of 11% and 64% for predicting no change", "least_change_taken_as_resolved": "26%"}, "refractive index": {"bar": "missed, with an error in a change of 4.1% among films, against a bar of 3.5% and 19% for predicting no change", "least_change_taken_as_resolved": "7%"}, "dielectric constant κ": {"bar": "missed, with an error in a change of 37% (45% among films), against a bar of 15% and 90% for predicting no change", "least_change_taken_as_resolved": "45%"}, "Tauc gap": {"bar": "missed, with an error in a change of 23%, against a bar of 9% and 39% for predicting no change", "least_change_taken_as_resolved": "26%"}, "mean bond length": {"bar": "missed, with an error in a change of 2.7% among films, against a bar of 2% and 22% for predicting no change", "least_change_taken_as_resolved": "4%"}, "mean coordination number": {"bar": "missed, with an error in a change of 13% (15% among films), against a bar of 10% and 69% for predicting no change", "least_change_taken_as_resolved": "17%"}}}, "caution": "Some of these results are doubtful; see the notes after them.", "atoms_in_the_cell": {"B": 13, "La": 2, "N": 23, "O": 38, "Si": 25}, "density_g_per_cm3": 2.64, "youngs_modulus_gpa": 88.527, "mean_coordination": 3.7, "mean_bond_length_angstrom": 1.654, "formation_energy_ev_per_atom": -2.122, "static_dielectric_constant": 5.755, "refractive_index": 1.684, "tauc_gap_ev": 5.034, "bulk_modulus_gpa": 62.496, "shear_modulus_gpa": 35.021, "electronic_dielectric_constant": 2.787, "hse06_gap_between_levels_at_gamma_ev": 3.928, "failures": [], "structure_from_the_learned_potential": {"cubic_cell_side_angstrom": 10.876, "positions_angstrom": {"B": [[2.868, 2.0, 4.396], [9.002, 6.282, 4.827], [6.875, 6.895, 5.546], [9.692, 0.007, 0.848], [3.045, 5.177, 6.532], [8.453, 8.662, 5.357], [6.441, 9.37, 6.523], [0.028, 3.901, 9.389], [6.162, 10.245, 0.02], [4.988, 7.8, 4.149], [2.289, 7.92, 0.045], [5.646, 5.35, 1.963], [1.279, 10.241, 0.566]], "La": [[10.39, 7.331, 8.594], [6.424, 10.588, 3.856]], "N": [[10.579, 7.77, 2.285], [8.469, 3.05, 5.297], [8.98, 1.235, 0.586], [5.727, 3.969, 5.704], [6.42, 0.156, 1.389], [5.672, 6.655, 4.824], [3.655, 8.122, 4.789], [7.726, 7.52, 1.267], [7.252, 8.218, 6.047], [8.912, 0.849, 8.651], [5.254, 0.577, 10.186], [2.314, 6.405, 6.947], [1.262, 7.068, 4.077], [3.032, 7.172, 9.867], [9.487, 7.654, 5.028], [5.354, 9.958, 5.831], [3.316, 5.283, 5.099], [7.879, 5.822, 5.58], [8.504, 10.002, 4.888], [5.136, 6.441, 1.099], [5.56, 8.468, 3.041], [3.64, 2.167, 5.386], [2.351, 7.093, 1.236]], "O": [[6.442, 2.577, 0.908], [0.25, 9.679, 4.267], [7.76, 1.707, 3.048], [8.109, 3.152, 9.9], [4.056, 1.761, 1.678], [10.095, 1.198, 3.931], [2.103, 1.807, 3.358], [5.508, 9.01, 0.311], [10.612, 2.607, 9.64], [6.839, 10.032, 7.663], [9.376, 9.448, 8.129], [6.934, 4.985, 1.727], [10.445, 0.336, 6.288], [1.746, 2.674, 0.839], [7.568, 4.298, 7.637], [7.733, 5.728, 9.972], [3.428, 4.63, 0.174], [3.3, 2.402, 9.662], [0.77, 0.115, 8.419], [1.683, 9.118, 10.785], [0.051, 10.754, 0.289], [1.617, 8.618, 8.206], [9.358, 5.32, 1.087], [9.928, 4.797, 8.895], [1.294, 4.332, 9.63], [9.572, 5.556, 3.826], [0.752, 5.16, 2.206], [4.964, 4.782, 3.007], [2.521, 10.078, 6.308], [3.289, 0.008, 8.603], [4.087, 8.347, 7.516], [9.748, 3.286, 2.704], [3.515, 4.152, 7.286], [9.885, 7.91, 10.563], [9.122, 9.853, 1.533], [4.975, 2.004, 7.737], [2.129, 0.045, 1.376], [7.418, 9.99, 10.184]], "Si": [[4.97, 5.098, 4.626], [10.058, 4.823, 2.479], [2.573, 6.845, 5.121], [5.982, 7.967, 1.474], [3.914, 9.202, 6.072], [7.876, 5.89, 0.75], [10.782, 8.123, 3.984], [1.122, 6.746, 2.361], [3.609, 6.222, 0.379], [4.518, 3.016, 6.534], [7.97, 10.267, 8.737], [9.317, 8.243, 1.198], [7.545, 1.484, 1.461], [2.887, 7.499, 8.182], [9.154, 1.934, 9.925], [7.473, 4.161, 5.963], [2.457, 1.575, 1.777], [9.02, 2.435, 3.91], [2.065, 10.204, 7.859], [10.16, 0.067, 7.813], [2.442, 3.488, 10.479], [8.245, 4.49, 9.044], [5.331, 1.374, 0.775], [10.002, 10.739, 4.797], [4.263, 1.235, 8.999]]}}, "structure_relaxed_by_dft": {"cubic_cell_side_angstrom": 10.886, "positions_angstrom": {"B": [[2.858, 2.044, 4.425], [9.012, 6.285, 4.801], [6.858, 6.896, 5.504], [9.678, 0.008, 0.849], [3.06, 5.178, 6.543], [8.455, 8.666, 5.352], [6.442, 9.372, 6.512], [0.029, 3.899, 9.401], [6.182, 10.242, 0.023], [4.976, 7.801, 4.144], [2.307, 7.953, 0.049], [5.638, 5.342, 1.96], [1.247, 10.259, 0.567]], "La": [[10.431, 7.34, 8.654], [6.43, 10.606, 3.863]], "N": [[10.602, 7.792, 2.283], [8.511, 3.06, 5.324], [8.981, 1.247, 0.586], [5.738, 3.959, 5.698], [6.445, 0.157, 1.392], [5.664, 6.64, 4.781], [3.653, 8.119, 4.796], [7.739, 7.523, 1.294], [7.238, 8.216, 6.012], [8.916, 0.83, 8.659], [5.266, 0.566, 10.195], [2.325, 6.411, 6.958], [1.264, 7.079, 4.082], [3.05, 7.193, 9.874], [9.483, 7.661, 4.996], [5.351, 9.977, 5.831], [3.316, 5.28, 5.108], [7.863, 5.825, 5.509], [8.512, 10.019, 4.915], [5.139, 6.45, 1.112], [5.545, 8.496, 3.047], [3.637, 2.158, 5.424], [2.352, 7.102, 1.225]], "O": [[6.426, 2.582, 0.916], [0.251, 9.689, 4.286], [7.764, 1.735, 3.057], [8.099, 3.145, 9.871], [4.047, 1.707, 1.693], [10.095, 1.193, 3.933], [2.098, 1.865, 3.375], [5.52, 9.009, 0.314], [10.611, 2.606, 9.642], [6.848, 9.995, 7.671], [9.398, 9.438, 8.128], [6.936, 4.989, 1.743], [10.463, 0.338, 6.302], [1.764, 2.693, 0.841], [7.593, 4.377, 7.626], [7.73, 5.721, 10.008], [3.451, 4.638, 0.155], [3.317, 2.396, 9.673], [0.774, 0.118, 8.434], [1.721, 9.158, 10.805], [0.008, 10.724, 0.249], [1.634, 8.635, 8.221], [9.371, 5.315, 1.101], [9.94, 4.811, 8.932], [1.304, 4.32, 9.629], [9.629, 5.55, 3.836], [0.77, 5.172, 2.198], [4.935, 4.763, 2.989], [2.51, 10.08, 6.308], [3.302, 0.017, 8.591], [4.1, 8.357, 7.51], [9.778, 3.281, 2.709], [3.543, 4.163, 7.308], [9.894, 7.922, 10.599], [9.117, 9.872, 1.565], [5.003, 2.009, 7.752], [2.038, 0.069, 1.43], [7.443, 9.973, 10.194]], "Si": [[4.964, 5.08, 4.61], [10.091, 4.82, 2.486], [2.572, 6.843, 5.135], [5.985, 7.977, 1.492], [3.913, 9.219, 6.063], [7.889, 5.897, 0.774], [10.794, 8.136, 3.982], [1.13, 6.764, 2.362], [3.616, 6.234, 0.372], [4.534, 3.02, 6.552], [7.978, 10.257, 8.74], [9.319, 8.262, 1.22], [7.549, 1.5, 1.467], [2.905, 7.509, 8.186], [9.15, 1.928, 9.924], [7.488, 4.18, 5.95], [2.439, 1.586, 1.799], [9.036, 2.443, 3.916], [2.07, 10.226, 7.863], [10.174, 0.059, 7.826], [2.463, 3.489, 10.478], [8.246, 4.507, 9.052], [5.332, 1.354, 0.78], [10.012, 10.751, 4.812], [4.285, 1.23, 9.005]]}}, "notes_on_the_results": {"known_limit": "Over the 6 cells of amorphous Si₆₂B₃₁La₇ oxynitride with 38% N, 6 of the 75 B atoms have only two neighbours. The learned potential's fast quench often leaves such atoms, so boron's coordination here, and the properties that depend on it, needn't be a real glass's."}, "run_times": ["melt and quench on the learned potential PET-MAD-S 1.6 (with VASP's single points, to correct its pressure), 6 runs (101 to 103 atoms): 3,533 to 4,102 s each on 4 vCPUs (Intel Xeon).", "r²SCAN+rVV10 relaxation in VASP, 6 runs (101 to 103 atoms): 421 to 599 s each on 16 vCPUs (AMD EPYC).", "r²SCAN response to a field in VASP, 4 runs (101 to 103 atoms): 1,643 to 2,647 s each on 16 vCPUs (AMD EPYC).", "r²SCAN+rVV10 force constants in VASP, 4 runs (101 to 103 atoms): 556 to 1,044 s each on 16 vCPUs (Intel Xeon).", "r²SCAN+rVV10 elastic constants in VASP, 6 runs (101 to 103 atoms): 749 to 1,213 s each on 16 vCPUs (AMD EPYC).", "HSE06 levels in VASP, 4 runs (101 to 103 atoms): 201 to 252 s each on 16 vCPUs (AMD EPYC).", "r²SCAN optical spectrum in VASP, 4 runs (101 to 103 atoms): 476 to 790 s each on 16 vCPUs (AMD EPYC)."]}